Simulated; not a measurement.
{"formula": "MoNi2B4", "space_group": "Immm", "property": "optical response and colour of a metal", "method": {"name": "r²SCAN", "program": "dft", "known_error": "In our tests on 21 metals, its reflectance near 633 nm missed the measured one by 4 percentage points in the median, but by 19 to 28 in copper, TiN and AuAl₂, and in an earlier test by 38 in VN."}, "notes": ["The spectrum is that of independent particles, without local fields or spin–orbit coupling. The free electrons' damping isn't calculated, but taken as 0.1 eV. The transitions between bands are smeared by 0.1 eV, and their lifetimes, which would smooth peaks and dips, are left out.", "A reflectance is a flat surface's at normal incidence, and the colour is that of its mirror reflection in daylight. They and ε are means over polarisations. The film is free-standing and has that mean ε, and the sunlight is AM1.5G. The sphere is far smaller than the wavelength, and a value for a range is a mean over photon energy. The dip is the lowest clear local minimum from 390 to 750 nm, and its place is only rough.", "The lowest plasmon is taken as the first energy at which ε₁ rises through zero with an ε₂ under 2, or under 5 if that zero is sharp. The strongest peak of energy loss can lie far higher. Over 8 eV ε₁ often grazes zero, so the plasmon can be many eV wide, and another zero could have counted. Its energy hasn't been tested against measurement."], "values": {"unscreened_plasma_energy_of_free_electrons_eV": 3.76, "least_unscreened_plasma_energy_over_polarisations_eV": 3.31, "polarisation_of_plasmon_and_onset": "along b", "lowest_plasmon_eV": 23.69, "interband_onset_eV": null, "reflectance_percent": {"450 nm": 49, "550 nm": 46, "633 nm": 47, "650 nm": 48}, "permittivity_at_633_nm": {"ε1": 4.1, "ε2": 17}, "dip_in_reflectance": {"wavelength_nm": 560, "reflectance_percent": 45}, "interband_ε2": {"0.5 eV": 63, "0.75 eV": 44, "1 eV": 37, "1.25 eV": 27, "1.5 eV": 20, "2 eV": 16, "3 eV": 15, "5 eV": 11}, "colour_CIELAB": {"L*": 74, "a*": 1, "b*": -3, "C*": 3}, "sunlight_absorbed_by_an_opaque_piece_percent": 46, "daylight_through_a_10_nm_film_percent": 26, "width_of_hyperbolic_range_eV": 0.0, "absorption_of_a_small_sphere_in_water_um2_per_um3": {"400 to 700 nm": 13, "700 to 1350 nm": 5.5}, "mean_interband_ε2_from_800_to_2500_nm": 36}, "structure": {"cell": {"a": 3.017, "b": 3.079, "c": 12.545}, "sites": [["Mo", "2a", 0, 0, 0], ["Ni", "4j", 0.5, 0, 0.1874], ["B", "4i", 0, 0, 0.4259], ["B", "4j", 0.5, 0, 0.3526]], "relaxed_in": "r²SCAN", "starting_structure": "a calculated one from the Alexandria database"}, "ground_state": {"method": "r²SCAN", "program": "dft", "energy_above_hull_meV_per_atom": 49, "magnetic_order": "none"}, "notes_on_the_results": {"notes": ["The free electrons' plasma energy is 3.76 eV (3.3 along a, 4.2 along b and 3.7 along c). The plasmon is given for light polarised along b, where the crystal conducts best. That polarisation's ε₁ first rises through zero at 0.93 eV, but with an ε₂ of 39 that is too damped to count as a plasmon. The lowest zero that is sharp, or has little loss, is the plasmon at 23.69 eV.", "Up to 8 eV, the mean ε₂ of the transitions between bands has local peaks of 20 at 2.6 eV and 13 at 5.3 eV. For light polarised along b, the ε₂ of the transitions between bands is already over 1 at 0.3 eV, the lowest energy that is looked at, so no onset is given. A clear window, in which it stays under 1 just above the plasmon, is looked for only where the plasmon lies under 5 eV.", "At 633 nm, depending on the polarisation, it reflects 44% along a, 49% along b and 49% along c, a contrast of 6 points by the unrounded values.", "The absorption of a small sphere of it in water has no strong, clear peak between 0.5 and 5 eV, but rises to 34 μm² per μm³ by 5 eV. The sphere's plasmon needs ε₁ near −3.5 and a small ε₂.", "From 6.59 eV to 7.47 eV, ε₁ is negative for one polarisation and positive for another, and that is the widest of several such stretches. But to count as hyperbolic it has to be larger in size than ε₂ in both, and no such range is 0.05 eV wide. Within that stretch it comes nearest at 6.84 eV, where ε is −0.36 + 8.2i along a, −1.2 + 7.1i along b and 0.98 + 6.0i along c."]}, "run_times": {"this_property": ["r²SCAN single point with independent-particle optics (7 atoms, 1,125 k-points, 69 bands, k·p interpolation between the k-points): 57 s on 4 vCPUs (AMD EPYC)."]}}